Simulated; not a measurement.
{"formula": "CuCdGaS3", "space_group": "Cm", "property": "point defect", "of": {"defect": "Mg on Ga's site"}, "method": {"name": "HSE06 supercell at one k-point, with the atoms held where r²SCAN left them after a search in PBEsol, and corrected for its size", "program": "VASP 6.6.1, with our DFT code for the band gap and the permittivities, our DFT code for the step to the valence-band top, and pydefect 0.10.1 for the correction", "known_error": "Only two deep acceptors' levels were checked, which were 0.06 and 0.13 eV deeper than measured. Any check of this hybrid's levels against measurement, here or in the notes, used r²SCAN's step from the supercell's highest filled level to the valence-band top. None was repeated with the hybrid's own step, which is used here. That step is calculated in our DFT code, and is taken to be the same in VASP."}, "notes": ["Charges from +1 to −1 were calculated, in a supercell of 48 atoms whose images lie 9.5 Å apart. There, at one mean-value k-point, away from Γ, VASP relaxed eight defect structures with PBEsol, and then, with r²SCAN, the best at each charge that the defect held. A relaxation stops, often at its first step in the second functional, once it is predicted to gain under 4 meV more in the first or 8 meV in the second, and that gain is counted. One that runs out of steps may have up to 50 meV left. The size correction (after Kumagai and Oba) uses a static permittivity of 9.8 to 11.1 by axis.", "Only the nearest neighbours are listed, so longer bonds may be left out.", "The remaining notes are on the crystal's structure and ground state.", "r²SCAN puts Cu's and Ag's filled d levels too high, so such a compound's gap is typically 0.6 to 1.1 eV too narrow, and can close."], "structure": {"cell": {"a": 12.859, "b": 3.847, "c": 5.548, "beta": 115.39}, "sites": [["Cu", "2a", 0, 0, 0], ["Cd", "2a", 0.3315, 0, 0.3166], ["Ga", "2a", 0.6579, 0, 0.6318], ["S", "2a", 0.1497, 0, 0.87], ["S", "2a", 0.5075, 0, 0.2279], ["S", "2a", 0.8307, 0, 0.6121]], "relaxed_in": "r²SCAN", "starting_structure": "a calculated one, made by putting other elements into a structure from the Materials Project or the Crystallography Open Database and relaxing it with the learned potential PET-OMat"}, "values": {"host_band_gap_eV": 1.42, "stable_charges": [0, -1], "transition_levels": [{"charges": "0/-1", "above_valence_band_eV": 0.13, "below_conduction_band_eV": 1.28}]}, "ground_state": {"method": "r²SCAN", "program": "our DFT code", "energy_above_hull_meV_per_atom": 28, "magnetic_order": "none"}, "notes_on_the_results": {"notes": ["VASP then ran HSE06 on three of the defect's structures and on the perfect cell, with the atoms held. Those are the states that were stable in r²SCAN or might become so, and the hybrid hasn't tested any other charge. The valence-band top is the perfect cell's highest level, moved by HSE06's own step from its k-point to the true top, and the gap of 1.4 eV is HSE06's by our DFT code. The step from the perfect cell's highest filled level to the valence-band top is 0.42 eV, by two HSE06 runs in our DFT code on r²SCAN's structures: the perfect supercell at its one k-point, and the crystal's own cell on a k-mesh. Having only one k-point shifts that level, usually downwards through the exact exchange, and counting the step from it cancels that error.", "As the Fermi level rises through the gap, the defect's charge goes from 0 to −1. (0/−1) lies 0.13 eV above the valence-band top and 1.28 eV below the conduction-band bottom. No positive state was found to be stable in the gap.", "Counting from the valence-band top, the study from r²SCAN's energies, in the same gap, has (0/−1) at 0.53 eV.", "At a charge of −1, it has 4 S at 2.34 to 2.46 Å, where Ga had 4 S at 2.25 to 2.36 Å. At a charge of 0, with one unpaired electron and 62% of the atoms' spin on two Cu and one S, it has 4 S at 2.38 to 2.46 Å, where Ga had 4 S at 2.25 to 2.36 Å."]}, "run_times": {"this_property": ["Our DFT code, r²SCAN single point (6 atoms, 64 k-points): 9 s on 4 vCPUs (AMD EPYC).", "Our DFT code, HSE06 single point with band energies (6 atoms, 135 k-points, bands at 1 k-point): 70 s on 16 vCPUs (AMD EPYC).", "Our DFT code, r²SCAN single point with band energies (6 atoms, 144 k-points, bands at 4 k-points): 10 s on 4 vCPUs (AMD EPYC).", "Our DFT code, r²SCAN DFPT Γ-point phonons, permittivity and Born charges with their ground state (6 atoms, 320 k-points, further k-points of its own for the field's response): 63 s on 16 vCPUs (AMD EPYC).", "pydefect, finite-size charge corrections, 16 runs: 2 to 4 s each on 4 vCPUs (AMD EPYC), summing to 39 s.", "Our DFT code, HSE06 single point of the perfect supercell for the step to the valence-band top (48 atoms, 1 k-point): 11 s on 16 vCPUs (Intel Xeon).", "Our DFT code, HSE06 single point with band edges for the step to the valence-band top (6 atoms, 175 k-points): 12 s on 16 vCPUs (Intel Xeon).", "Its runs, timed or not, include those on the perfect crystal, and the semilocal search for the defect's structures."]}}